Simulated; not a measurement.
{"formula": "WFeRh2", "space_group": "I4/mmm", "property": "optical response and colour of a metal", "method": {"name": "r²SCAN", "program": "dft", "known_error": "In our tests on 21 metals, its reflectance near 633 nm missed the measured one by 4 percentage points in the median, but by 19 to 28 in copper, TiN and AuAl₂, and in an earlier test by 38 in VN."}, "notes": ["The spectrum is that of independent particles, without local fields or spin–orbit coupling. The free electrons' damping isn't calculated, but taken as 0.1 eV. The transitions between bands are smeared by 0.1 eV, and their lifetimes, which would smooth peaks and dips, are left out.", "A reflectance is a flat surface's at normal incidence, and the colour is that of its mirror reflection in daylight. They and ε are means over polarisations. The film is free-standing and has that mean ε, and the sunlight is AM1.5G. The sphere is far smaller than the wavelength, and a value for a range is a mean over photon energy.", "These are the figures of the magnetic order that is given, and can change much with that order. The plasma energy and colour can be far off if the moments are false.", "The lowest plasmon is taken as the first energy at which ε₁ rises through zero with an ε₂ under 2, or under 5 if that zero is sharp.", "The remaining notes are on the crystal's structure and ground state.", "r²SCAN puts the magnetic metals Cr, Fe and Co too low in energy beside many of their compounds, so one that has been made can seem unstable, most of all where that element is among its competing phases.", "r²SCAN can give a metal moments that are too large, or that the real one lacks, and can choose the wrong order."], "values": {"unscreened_plasma_energy_of_free_electrons_eV": 5.82, "least_unscreened_plasma_energy_over_polarisations_eV": 5.69, "polarisation_of_plasmon_and_onset": "none, as they are those of the mean ε", "lowest_plasmon_eV": null, "interband_onset_eV": null, "reflectance_percent": {"450 nm": 60, "550 nm": 62, "633 nm": 61, "650 nm": 61}, "permittivity_at_633_nm": {"ε1": 9.4, "ε2": 40}, "interband_ε2": {"0.5 eV": 27, "0.75 eV": 18, "1 eV": 24, "1.25 eV": 31, "1.5 eV": 33, "2 eV": 39, "3 eV": 28, "5 eV": 9.9}, "colour_CIELAB": {"L*": 82, "a*": 0, "b*": 1, "C*": 1}, "sunlight_absorbed_by_an_opaque_piece_percent": 39, "daylight_through_a_10_nm_film_percent": 11, "width_of_hyperbolic_range_eV": 0.0, "absorption_of_a_small_sphere_in_water_um2_per_um3": {"400 to 700 nm": 7.8, "700 to 1350 nm": 3.6}, "mean_interband_ε2_from_800_to_2500_nm": 26}, "structure": {"cell": {"a": 3.849, "c": 7.444}, "sites": [["W", "2a", 0, 0, 0], ["Fe", "2b", 0, 0, 0.5], ["Rh", "4d", 0, 0.5, 0.25]], "relaxed_in": "r²SCAN", "starting_structure": "a calculated one from the Alexandria database"}, "ground_state": {"method": "r²SCAN", "program": "dft", "energy_above_hull_meV_per_atom": 55, "magnetic_order": "ferromagnetic"}, "notes_on_the_results": {"notes": ["The free electrons' plasma energy is 5.82 eV (5.7 across c and 6.1 along c). The mean ε₁ first rises through zero at 0.92 eV, but with an ε₂ of 25 that is too damped to count as a plasmon. The mean ε has no plasmon up to 24 eV.", "Up to 8 eV, the mean ε₂ of the transitions between bands has a local peak of 39 at 2.0 eV. It is already over 1 at 0.3 eV, the lowest energy that is looked at, so no onset is given.", "At 633 nm, depending on the polarisation, it reflects 63% across c and 58% along c, a contrast of 5 points.", "The absorption of a small sphere of it in water has no strong, clear peak between 0.5 and 5 eV, but rises to 48 μm² per μm³ by 5 eV. The sphere's plasmon needs ε₁ near −3.5 and a small ε₂.", "From 2.68 eV to 3.42 eV, ε₁ is negative for one polarisation and positive for another, and that is the widest of several such stretches. But to count as hyperbolic it has to be larger in size than ε₂ in both, and no such range is 0.05 eV wide. Within that stretch it comes nearest at 3.24 eV, where ε is −5.6 + 30i across c and 5.9 + 31i along c."]}, "run_times": {"this_property": ["r²SCAN single point with independent-particle optics (4 atoms, 3,888 k-points, 972-point k-mesh for the optics, 72 bands, k·p interpolation between the k-points, spin-polarised): 80 s on 4 vCPUs (AMD EPYC)."]}}